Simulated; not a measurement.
{"formula": "Hf2Se3", "space_group": "C2/m", "property": "optical response and colour of a metal", "method": {"name": "r²SCAN", "program": "dft", "known_error": "In our tests on 21 metals, its reflectance near 633 nm missed the measured one by 4 percentage points in the median, but by 19 to 28 in copper, TiN and AuAl₂, and in an earlier test by 38 in VN."}, "notes": ["The spectrum is that of independent particles, without local fields or spin–orbit coupling. The free electrons' damping isn't calculated, but taken as 0.1 eV. The transitions between bands are smeared by 0.1 eV, and their lifetimes, which would smooth peaks and dips, are left out.", "A reflectance is a flat surface's at normal incidence, and the colour is that of its mirror reflection in daylight. They and ε are means over polarisations. The film is free-standing and has that mean ε, and the sunlight is AM1.5G. The sphere is far smaller than the wavelength, and a value for a range is a mean over photon energy. The dip is the lowest clear local minimum from 390 to 750 nm, and its place is only rough.", "The lowest plasmon is taken as the first energy at which ε₁ rises through zero with an ε₂ under 2, or under 5 if that zero is sharp. The strongest peak of energy loss can lie far higher. Over 8 eV ε₁ often grazes zero, so the plasmon can be many eV wide, and another zero could have counted. Its energy hasn't been tested against measurement."], "structure": {"cell": {"a": 6.463, "b": 11.173, "c": 6.591, "beta": 108.98}, "sites": [["Hf", "2a", 0, 0, 0], ["Hf", "2d", 0, 0.5, 0.5], ["Hf", "4g", 0, 0.3277, 0], ["Se", "4i", 0.245, 0, 0.7479], ["Se", "8j", 0.2497, 0.3303, 0.7368]], "relaxed_in": "r²SCAN", "starting_structure": "a calculated one from the Alexandria database"}, "values": {"unscreened_plasma_energy_of_free_electrons_eV": 4.04, "least_unscreened_plasma_energy_over_polarisations_eV": 3.18, "polarisation_of_plasmon_and_onset": "in the direction in which the crystal conducts best", "lowest_plasmon_eV": 19.95, "interband_onset_eV": null, "reflectance_percent": {"450 nm": 23, "550 nm": 23, "633 nm": 36, "650 nm": 39}, "permittivity_at_633_nm": {"ε1": -0.61, "ε2": 4.9}, "dip_in_reflectance": {"wavelength_nm": 490, "reflectance_percent": 21}, "interband_ε2": {"0.5 eV": 6.1, "0.75 eV": 10, "1 eV": 21, "1.25 eV": 19, "1.5 eV": 10, "2 eV": 4.6, "3 eV": 5.2, "5 eV": 9.1}, "plasmonic_quality_−ε1/ε2_at_633_nm": 0.13, "colour_CIELAB": {"L*": 57, "a*": 12, "b*": 4, "C*": 13}, "sunlight_absorbed_by_an_opaque_piece_percent": 54, "daylight_through_a_10_nm_film_percent": 63, "width_of_hyperbolic_range_eV": 0.06, "absorption_of_a_small_sphere_in_water_um2_per_um3": {"400 to 700 nm": 22, "700 to 1350 nm": 11}, "mean_interband_ε2_from_800_to_2500_nm": 14}, "ground_state": {"method": "r²SCAN", "program": "dft", "energy_above_hull_meV_per_atom": 37, "magnetic_order": "none"}, "notes_on_the_results": {"notes": ["The free electrons' plasma energy is 4.04 eV (4.4 at 37° from a, 4.4 along b and 3.2 at 18° from c). The plasmon is given for light polarised in the direction in which the crystal conducts best. That polarisation's ε₁ first rises through zero at 2.14 eV, but with an ε₂ of 4.0 that is too damped to count as a plasmon. With such a loss a zero counts only if its width is under a fifth of its energy, and this one's width is 0.84 eV. The lowest zero that is sharp, or has little loss, is the plasmon at 19.95 eV.", "Up to 8 eV, the mean ε₂ of the transitions between bands has local peaks of 21 at 1.0 eV, 5.4 at 2.9 eV and 9.5 at 5.2 eV. For light polarised in the direction in which the crystal conducts best, the ε₂ of the transitions between bands is already over 1 at 0.3 eV, the lowest energy that is looked at, so no onset is given. A clear window, in which it stays under 1 just above the plasmon, is looked for only where the plasmon lies under 5 eV.", "At 633 nm, by axis, ε is −1.9 + 4.6i at 36° from a, −1.6 + 4.8i along b and 1.6 + 5.2i at 17° from c. Depending on the polarisation, the reflectance runs from 26 to 41%, a contrast of 15 points.", "Between 0.5 and 5 eV, a small sphere of it in water absorbs with its most prominent peak at 1.90 eV, where its cross-section for each volume is 34 μm² per μm³ and ε is −2.5 + 5.0i for the polarisation that absorbs most. The sphere's plasmon needs ε₁ near −3.5 and a small ε₂.", "From 0.67 eV to 0.73 eV the crystal is hyperbolic: ε₁ is negative for one polarisation and positive for another, and in both larger in size than ε₂. The loss matters least at 0.70 eV, where ε is −29 + 10i at 54° from a and 17 + 16i at 35° from c. Its lower end is set by the positive ε₁, and just beyond it ε is 11 + 12i at 34° from c. Its upper end is set by the positive ε₁, and just beyond it ε is 21 + 21i at 35° from a.", "The remaining notes are on the crystal's structure and ground state.", "Another structure of this formula, one from the Materials Project in space group Cc, lies 19 meV per atom below the crystal."]}, "run_times": {"this_property": ["r²SCAN single point with independent-particle optics (10 atoms, 256 k-points, 128-point k-mesh for the optics, 185 bands, k·p interpolation between the k-points): 3.4 min on 4 vCPUs (Intel Xeon)."]}}